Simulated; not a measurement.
{"formula": "CsGdCrS3", "space_group": "Cmcm", "property": "relaxed structure and formation energy", "method": {"name": "r²SCAN+rVV10", "program": "dft"}, "notes": ["The hull is built from a list of measured and predicted phases of these elements, in the same method. Most of those were relaxed by a learned potential and then loosely by DFT, which in a few left the potential's cell as it was.", "In our tests the cohesive energies of 22 transition metals missed by 0.4 eV per atom on average, and a compound carries its elements' errors in proportion.", "A label such as S1 counts that element's sites, in the structure's order.", "Our list of phases has no other structure of this formula, so none was compared.", "Its gap is called direct or indirect in the zone of the magnetic cell, which is twice as large as the crystal's primitive cell and folds its bands.", "Without a U, the gap in r²SCAN+rVV10 of a compound with moments on an open d shell can be several times too narrow.", "r²SCAN+rVV10 can choose the wrong magnetic order, or give one to a crystal that really has none.", "r²SCAN puts the magnetic metals Cr, Fe and Co too low in energy beside many of their compounds, so this crystal's energy above the hull may be too high."], "caution": "Some of these results are doubtful; see the notes after them.", "values": {"formation_energy_eV_per_atom": -1.67, "energy_above_hull_meV_per_atom": 64, "cohesive_energy_eV_per_atom": 4.68, "band_gap_eV": 0.72, "gap_is_direct": false, "least_direct_gap_eV": 0.75, "density_g_per_cm3": 4.43, "volume_Å3_per_atom": 27.39, "magnetic_order": "antiferromagnetic", "kind_of_order_is_decided_in_this_method": true, "net_moment_μB_per_formula_unit": 0.0, "dimensions_of_bonding": 3, "is_polar": false, "nearest_neighbours_Å": {"Cr–S": 2.34, "Gd–S": 2.75, "Cs–S": 3.57}, "neighbours": {"Cs": "8 S (2 at 3.57, 2 at 3.68 and 4 at 3.70 Å)", "Gd": "6 S (2 at 2.75 and 4 at 2.77 Å) [GdS₆ octahedron, angles 84 to 96°]", "Cr": "4 S (2 at 2.34 and 2 at 2.39 Å) [CrS₄ tetrahedron, angles 102 to 130°]", "S1": "2 Cr at 2.39 Å (118° apart), 2 Gd at 2.75 Å and 2 Cs at 3.57 Å", "S2": "1 Cr at 2.34 Å, 2 Gd at 2.77 Å and 3 Cs (1 at 3.68 and 2 at 3.70 Å)"}, "shortest_distances_of_other_pairs_Å": {"Gd–Cr": 3.49, "Cs–Cr": 3.82}, "lowest_mixture_of_other_formulas": [{"formula": "CsGdS2", "space_group": "P6_3/mmc", "share_of_atoms": 0.578, "formation_energy_eV_per_atom": -2.139}, {"formula": "CsCr5S8", "space_group": "C2/m", "share_of_atoms": 0.311, "formation_energy_eV_per_atom": -1.174, "structure_is_from": "the Materials Project"}, {"formula": "Gd2S3", "space_group": "Pnma", "share_of_atoms": 0.056, "formation_energy_eV_per_atom": -2.392, "structure_is_from": "the Materials Project"}, {"formula": "Cr", "share_of_atoms": 0.056}], "energy_above_that_mixture_meV_per_atom": 64}, "structure": {"cell": {"a": 4.108, "b": 14.737, "c": 10.858}, "sites": [["Cs", "4c", 0, 0.2709, 0.25], ["Gd", "4a", 0, 0, 0], ["Cr", "4c", 0, 0.5523, 0.25], ["S", "4c", 0, 0.9693, 0.25], ["S", "8f", 0, 0.3804, 0.5543]], "relaxed_in": "r²SCAN+rVV10", "before_relaxation": {"source": "a guess, made by putting other elements into a known structure and scaling its cell", "space_group": "Cmcm", "cell": {"a": 4.011, "b": 15.715, "c": 10.902}, "sites": [["Cs", "4c", 0, 0.2643, 0.25], ["Gd", "4a", 0, 0, 0], ["Cr", "4c", 0, 0.541, 0.25], ["S", "4c", 0, 0.957, 0.25], ["S", "8f", 0, 0.3856, 0.5788]]}}, "notes_on_the_results": {"notes": ["DFT reaches this structure both by itself and after a learned potential has taken the relaxation's first steps. No distortion of lower symmetry was looked for, except any that an order of spins or orbitals brings, so the crystal may be unstable against one.", "Through its 6 S, Gd shares edges with 2 Gd and 4 Cr, and corners with 2 Gd (Gd–S–Gd 161°). Through its 4 S, Cr shares edges with 4 Gd, and corners with 2 Cr (Cr–S–Cr 118°). That count leaves out Cs.", "The formation energy is relative to bcc Cs, ferromagnetic hcp Gd, antiferromagnetic bcc Cr and orthorhombic S₈.", "In its magnetic order, a distortion shifts atoms by up to 0.01 Å, which is averaged out in the structure that is given."], "on_the_method": {"known_error": "On compounds with a large volume per atom in our tests, it missed measured formation enthalpies by 0.06 eV per atom and volumes by 1.7% on average. Its competing phases and elements may have used any of our builds. Put on one zero, their energies agreed within 0.13 meV per atom in nine of ten, but about one magnetic run in fifty ended in another state."}}, "run_times": {"relaxation_and_ground_state": ["The learned potential PET-OMat, first guess at the structure, which DFT may not use (12 atoms): 9 s on 4 vCPUs (Intel Xeon).", "r²SCAN+rVV10 single point, 2 runs (12 atoms, 48 k-points, spin-polarised): 25 to 26 s each on 4 vCPUs (Intel Xeon).", "r²SCAN+rVV10 single point, 14 runs (spin-polarised): from 9 s (12 atoms, 120 k-points, light settings) to 69 s (24 atoms, 72 k-points, light settings) on 16 vCPUs (Intel Xeon), summing to 5.7 min.", "r²SCAN+rVV10 relaxation, 4 runs (spin-polarised): from 17 s (12 atoms, 81 k-points, 2 steps) to 43 s (24 atoms, 36 k-points, 5 steps) on 16 vCPUs (Intel Xeon), summing to 1.8 min.", "r²SCAN+rVV10 single point with band energies, 2 runs (24 atoms, 60 k-points, spin-polarised): 64 s (bands at 10 k-points) and 3.4 min (bands at 99 k-points) on 16 vCPUs (Intel Xeon).", "Together these used 3.3 vCPU-hours."]}}